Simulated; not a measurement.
{"formula": "Sr(NO3)2", "space_group": "Pa-3", "property": "Seebeck coefficient against doping and temperature", "of": {"carriers": "holes"}, "method": {"name": "Boltzmann equation at a constant relaxation time, on r²SCAN's bands with spin–orbit coupling", "program": "The DFT code and BoltzTraP2 26.3.1", "known_error": "In our only tests with gaps over 1 eV in r²SCAN, on three oxides and TiCoSb, whose gaps reach 2.2 eV, it fell short of all 14 measured coefficients, typically by a third."}, "notes": ["BoltzTraP2 interpolated the bands from 11 k-points that symmetry leaves distinct, and misses further points near the edges by about 3 meV.", "Each mass is that of one parabolic band with as many holes and the same conductivity or Seebeck coefficient.", "While one sign of carrier conducts, the coefficient depends on how the relaxation time changes with energy, and not on its length. The second set of values has scattering in proportion to the density of states, which in doped crystals missed measurements by more, nearly always falling short, and sometimes had the wrong sign.", "Doping only moves the Fermi level in the static crystal's bands, which is crude at 10²¹ per cm³. Phonon drag and polarons are left out, and whether the crystal can be so doped or so heated isn't calculated.", "The remaining notes are on the crystal's structure and ground state.", "The gap in r²SCAN is typically 20 to 30% too narrow, by our tests."], "caution": "Some of these results are doubtful; see the notes after them.", "structure": {"cell": {"a": 7.767}, "sites": [["Sr", "4a", 0, 0, 0], ["N", "8c", 0.3412, 0.3412, 0.3412], ["O", "24d", 0.0273, 0.7296, 0.7806]], "relaxed_in": "r²SCAN", "starting_structure": "a measured one from the Crystallography Open Database"}, "values": {"net_doping_per_cm3": [1e+18, 1e+19, 1e+20, 1e+21], "seebeck_coefficient_microvolt_per_K": {"300 K": [798, 600, 401, 200], "600 K": [845, 647, 448, 249], "900 K": [876, 678, 479, 281]}, "seebeck_coefficient_with_scattering_by_density_of_states_microvolt_per_K": {"300 K": [774, 575, 377, 181], "600 K": [849, 651, 453, 257], "900 K": [906, 708, 510, 314]}, "conductivity_over_relaxation_time_1e18_per_ohm_m_s": {"300 K": [0.0023, 0.023, 0.23, 2.2], "600 K": [0.0013, 0.013, 0.13, 1.2], "900 K": [0.00095, 0.0095, 0.094, 0.9]}, "fermi_level_below_the_valence_band_top_eV": {"300 K": [-0.19, -0.13, -0.07, -0.01], "600 K": [-0.44, -0.32, -0.2, -0.07], "900 K": [-0.69, -0.51, -0.33, -0.15]}, "conductivity_mass_in_electron_masses": {"300 K": [12, 12, 12, 13], "600 K": [21, 21, 21, 23], "900 K": [30, 30, 30, 31]}, "seebeck_mass_in_electron_masses": {"300 K": [11, 11, 10, 9.6], "600 K": [7.6, 7.6, 7.6, 7.3], "900 K": [6.4, 6.4, 6.4, 6.3]}, "highest_power_factor_over_relaxation_time_1e10_W_per_m_K2_s": {"300 K": 8.6, "600 K": 7.7, "900 K": 7.1}, "doping_at_that_power_factor_per_cm3": {"300 K": 1e+21, "600 K": 1e+21, "900 K": 1e+21}, "seebeck_coefficient_at_that_power_factor_microvolt_per_K": {"300 K": 200, "600 K": 249, "900 K": 281}, "gap_of_these_bands_eV": 4.39}, "ground_state": {"method": "r²SCAN", "program": "dft", "energy_above_hull_meV_per_atom": 0, "magnetic_order": "none"}, "notes_on_the_results": {"notes": ["The holes are so heavy that they may hop rather than move in bands, which the calculation assumes.", "The bands have a gap of 4.39 eV, against a gap of 4.40 eV without spin–orbit coupling.", "Within 0.3 eV of their top, the valence bands have maxima at Γ (one valley, shared by 3 bands), at R (one valley, shared by 2 bands, 0.08 eV lower), at Γ (one valley, shared by 3 bands, 0.10 eV lower) and at Γ (one valley, 0.17 eV lower). Valleys with a barrier of under 15 meV between them count as one.", "The highest power factor is sought among the dopings of 10¹⁷ to 10²¹ per cm³ that give the coefficient the carriers' own sign, and leave the Fermi level within 0.5 eV of the gap. At 300, 600 and 900 K it is still rising at one of those limits."]}, "run_times": {"this_property": ["r²SCAN+SOC single point with band energies (36 atoms, 3×3×3 k-mesh, bands at 11 k-points): 40 s on 4 vCPUs (Intel Xeon 6975P-C).", "r²SCAN+SOC single point with band energies (36 atoms, 3×3×3 k-mesh, bands at 20 k-points): 35 s on 16 vCPUs (AMD EPYC).", "BoltzTraP2, band interpolation and Boltzmann transport (36 atoms, 24 bands, 11 irreducible k-points): 5 s on 4 vCPUs (AMD EPYC).", "BoltzTraP2, band interpolation and search for valleys (36 atoms, 24 bands, 11 irreducible k-points): 4 s on 4 vCPUs (Intel Xeon).", "Together these used 13 vCPU-minutes."]}}